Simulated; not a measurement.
{"material": "amorphous Al₀.₅Y₀.₅O₀.₉₁N₀.₃₉ on GaN", "family": "amorphous insulators on GaN and silicon carbide", "design": {"channel": "GaN", "host": "Al", "guest": "Y", "share": 0.5, "nitrogen": 0.3}, "what": "one periodic stack of amorphous Al₀.₅Y₀.₅O₀.₉₁N₀.₃₉ and GaN(0001), with two interfaces", "formula": "Al26Ga120Y26H18N142O54", "method": "Quenched from the melt with the learned potential PET-MAD, and partly relaxed in r²SCAN with the channel's inner planes held. The barriers use this stack's line-up, HSE06 edges for the channel, and dielectric-dependent PBE0 edges for the vibrating glass. The channel is two mirrored halves, whose backs are capped with hydrogen and face each other across a gap.", "check_against_measurements": {"summary": "Barriers for holes were compared with 18 photoemission values from three groups, mostly of simple oxides on GaN. A change of insulator within one group's values was 0.63 eV off, against 1.03 eV for predicting no change, but among the metal oxides alone it was hardly better than predicting no change. Barriers for electrons failed the same check (1.6 eV off, no better than no change), and oxynitrides, the interface's own dipole and the other properties are unchecked.", "properties": {"barrier for holes": {"bar": "missed, with an error in a change of 0.63 eV, where 0.5 was allowed and predicting no change gives 1.03", "least_change_taken_as_resolved": "0.65 eV"}}, "failed": {"barrier for electrons": "an error in a change of 1.63 eV, against a bar of 0.50 and 1.60 for predicting no change"}}, "known_limit": "Against 12 measured cases on GaN and SiC, ten of this method's conduction edges were within about 0.8 eV, as often high as low. MgO's was about 3 eV too low, and that of an oxide of Al and Ti 1.5 eV too high. So a change in the barrier for electrons between insulators was no better than predicting none.", "caveats": ["By our own rule, a cell is partly crystallised if its cations' strongest Bragg peak is over half a perfect crystal's. Glassy ones have 0.15 to 0.4 of it, and some lie between.", "The hybrid's gaps of these glasses can miss those of real films by about 2 eV either way. Silica's is 9.9 eV against a measured 8.9 (Afanas'ev and Stesmans, 2000), and MgO's barriers on GaN are 2.3 eV for holes and 0.1 for electrons, against a measured 1.2 and 2.8 (Supardan and colleagues, 2019)."], "against_photoemission": "This very pair wasn't compared. In the check's Al₂O₃ on GaN, the insulator's conduction edge over the channel's valence edge is 0.13 eV above the median of 3 series of measurements (whose values span 0.8 eV), and the barrier for holes is within 0.1 eV of the median of 2 series of measurements (whose values span 0.8 eV). In the check's Al₀.₆₄Ti₀.₃₆O₁.₆₈ on GaN, the insulator's conduction edge over the channel's valence edge is 1.55 eV above one group's measured value, and the barrier for holes is 0.66 eV above one group's measured value. Nitrogen moves the valence edge, and this design may miss by another amount.", "quench_ps": 13.8, "partly_crystallised": false, "strongest_bragg_peak_of_the_cations": 0.249, "barriers_ev": {"electrons": 1.227, "holes": 0.182}, "r2scan_gap_at_one_k_point_ev": 1.798, "largest_force_left_ev_angstrom": 0.092, "structure_from_learned_potential": {"lattice_angstrom": [[9.567, 5.524, 0.0], [-9.567, 5.524, 0.0], [0.0, 0.0, 46.798]], "sites_fractional": [["Ga", 0.0056, 0.4975, 0.6028], ["Ga", 0.1684, 0.8264, 0.6004], ["Ga", 0.0014, 0.9948, 0.5986], ["Ga", 0.1681, 0.3306, 0.5962], ["Ga", 0.3431, 0.6638, 0.5978], ["Ga", 0.3321, 0.1603, 0.5975], ["Ga", 0.4966, 0.483, 0.6028], ["Ga", 0.67, 0.8225, 0.6016], ["Ga", 0.5008, 0.0014, 0.5986], ["Ga", 0.6755, 0.3332, 0.5978], ["Ga", 0.8354, 0.6602, 0.6002], ["Ga", 0.8351, 0.1623, 0.5958], ["N", 0.1719, 0.6618, 0.5869], ["N", 0.3314, 0.9936, 0.5856], ["N", 0.1663, 0.1618, 0.5848], ["N", 0.3379, 0.4949, 0.5852], ["N", 0.5084, 0.8354, 0.5865], ["N", 0.5024, 0.3256, 0.5857], ["N", 0.6638, 0.6544, 0.5872], ["N", 0.8324, 0.9913, 0.5857], ["N", 0.6686, 0.1641, 0.5844], ["N", 0.8431, 0.5001, 0.5859], ["N", 0.0025, 0.8269, 0.5859], ["N", 0.002, 0.3329, 0.5851], ["Ga", 0.1666, 0.6656, 0.5446], ["Ga", 0.3327, 0.9986, 0.5438], ["Ga", 0.1662, 0.1656, 0.5433], ["Ga", 0.3349, 0.4997, 0.5437], ["Ga", 0.5021, 0.8342, 0.5443], ["Ga", 0.5005, 0.3335, 0.5441], ["Ga", 0.6659, 0.6646, 0.545], ["Ga", 0.8326, 0.9977, 0.5439], ["Ga", 0.6664, 0.1665, 0.5432], ["Ga", 0.8355, 0.5008, 0.5442], ["Ga", 0.0003, 0.8319, 0.5442], ["Ga", 0.0004, 0.3348, 0.5436], ["N", 0.0, 0.5, 0.5304], ["N", 0.1667, 0.8333, 0.5304], ["N", 0.0, 0.0, 0.5304], ["N", 0.1667, 0.3333, 0.5304], ["N", 0.3333, 0.6667, 0.5304], ["N", 0.3333, 0.1667, 0.5304], ["N", 0.5, 0.5, 0.5304], ["N", 0.6667, 0.8333, 0.5304], ["N", 0.5, 0.0, 0.5304], ["N", 0.6667, 0.3333, 0.5304], ["N", 0.8333, 0.6667, 0.5304], ["N", 0.8333, 0.1667, 0.5304], ["Ga", 0.0, 0.5, 0.4886], ["Ga", 0.1667, 0.8333, 0.4886], ["Ga", 0.0, 0.0, 0.4886], ["Ga", 0.1667, 0.3333, 0.4886], ["Ga", 0.3333, 0.6667, 0.4886], ["Ga", 0.3333, 0.1667, 0.4886], ["Ga", 0.5, 0.5, 0.4886], ["Ga", 0.6667, 0.8333, 0.4886], ["Ga", 0.5, 0.0, 0.4886], ["Ga", 0.6667, 0.3333, 0.4886], ["Ga", 0.8333, 0.6667, 0.4886], ["Ga", 0.8333, 0.1667, 0.4886], ["N", 0.1667, 0.6667, 0.4749], ["N", 0.3333, 1.0, 0.4749], ["N", 0.1667, 0.1667, 0.4749], ["N", 0.3333, 0.5, 0.4749], ["N", 0.5, 0.8333, 0.4749], ["N", 0.5, 0.3333, 0.4749], ["N", 0.6667, 0.6667, 0.4749], ["N", 0.8333, 1.0, 0.4749], ["N", 0.6667, 0.1667, 0.4749], ["N", 0.8333, 0.5, 0.4749], ["N", 0.0, 0.8333, 0.4749], ["N", 1.0, 0.3333, 0.4749], ["Ga", 0.1667, 0.6667, 0.4331], ["Ga", 0.3333, 1.0, 0.4331], ["Ga", 0.1667, 0.1667, 0.4331], ["Ga", 0.3333, 0.5, 0.4331], ["Ga", 0.5, 0.8333, 0.4331], ["Ga", 0.5, 0.3333, 0.4331], ["Ga", 0.6667, 0.6667, 0.4331], ["Ga", 0.8333, 1.0, 0.4331], ["Ga", 0.6667, 0.1667, 0.4331], ["Ga", 0.8333, 0.5, 0.4331], ["Ga", 0.0, 0.8333, 0.4331], ["Ga", 1.0, 0.3333, 0.4331], ["N", 0.0, 0.5, 0.4194], ["N", 0.1667, 0.8333, 0.4194], ["N", 0.0, 0.0, 0.4194], ["N", 0.1667, 0.3333, 0.4194], ["N", 0.3333, 0.6667, 0.4194], ["N", 0.3333, 0.1667, 0.4194], ["N", 0.5, 0.5, 0.4194], ["N", 0.6667, 0.8333, 0.4194], ["N", 0.5, 0.0, 0.4194], ["N", 0.6667, 0.3333, 0.4194], ["N", 0.8333, 0.6667, 0.4194], ["N", 0.8333, 0.1667, 0.4194], ["Ga", 0.0, 0.5, 0.3776], ["Ga", 0.1667, 0.8333, 0.3776], ["Ga", 0.0, 0.0, 0.3776], ["Ga", 0.1667, 0.3333, 0.3776], ["Ga", 0.3333, 0.6667, 0.3776], ["Ga", 0.3333, 0.1667, 0.3776], ["Ga", 0.5, 0.5, 0.3776], ["Ga", 0.6667, 0.8333, 0.3776], ["Ga", 0.5, 0.0, 0.3776], ["Ga", 0.6667, 0.3333, 0.3776], ["Ga", 0.8333, 0.6667, 0.3776], ["Ga", 0.8333, 0.1667, 0.3776], ["N", 0.1667, 0.6667, 0.3639], ["N", 0.3333, 1.0, 0.3639], ["N", 0.1667, 0.1667, 0.3639], ["N", 0.3333, 0.5, 0.3639], ["N", 0.5, 0.8333, 0.3639], ["N", 0.5, 0.3333, 0.3639], ["N", 0.6667, 0.6667, 0.3639], ["N", 0.8333, 1.0, 0.3639], ["N", 0.6667, 0.1667, 0.3639], ["N", 0.8333, 0.5, 0.3639], ["N", 0.0, 0.8333, 0.3639], ["N", 1.0, 0.3333, 0.3639], ["H", 0.3333, 1.0, 0.3421], ["H", 0.1667, 0.1667, 0.3421], ["H", 0.3333, 0.5, 0.3421], ["H", 0.5, 0.8333, 0.3421], ["H", 0.6667, 0.6667, 0.3421], ["H", 0.6667, 0.1667, 0.3421], ["H", 0.8333, 0.5, 0.3421], ["H", 0.0, 0.8333, 0.3421], ["H", 1.0, 0.3333, 0.3421], ["Ga", 0.0016, 0.5027, 0.9965], ["Ga", 0.1627, 0.8349, 0.0021], ["Ga", 0.0043, 0.0075, 0.0028], ["Ga", 0.1681, 0.337, 0.9993], ["Ga", 0.3368, 0.6738, 0.9964], ["Ga", 0.3317, 0.1676, 0.9981], ["Ga", 0.4999, 0.504, 0.0017], ["Ga", 0.6659, 0.8376, 0.0046], ["Ga", 0.4969, 0.0052, 0.0013], ["Ga", 0.6708, 0.3396, 0.9961], ["Ga", 0.8354, 0.6699, 0.0003], ["Ga", 0.8295, 0.1719, 0.0021], ["N", 0.1681, 0.6683, 0.012], ["N", 0.3297, 0.003, 0.0143], ["N", 0.1715, 0.1743, 0.0143], ["N", 0.3326, 0.5065, 0.0127], ["N", 0.4975, 0.8369, 0.0137], ["N", 0.4998, 0.3345, 0.0123], ["N", 0.6673, 0.6701, 0.0149], ["N", 0.8341, 0.0055, 0.015], ["N", 0.663, 0.1715, 0.0139], ["N", 0.8372, 0.5032, 0.0128], ["N", 0.999, 0.8373, 0.0154], ["N", 0.0011, 0.3376, 0.0126], ["Ga", 0.1667, 0.6659, 0.0545], ["Ga", 0.3326, 0.0009, 0.0558], ["Ga", 0.1686, 0.1684, 0.0557], ["Ga", 0.3331, 0.5012, 0.0549], ["Ga", 0.4982, 0.8331, 0.0557], ["Ga", 0.5004, 0.3326, 0.0546], ["Ga", 0.6673, 0.6664, 0.0563], ["Ga", 0.834, 0.0011, 0.0565], ["Ga", 0.6659, 0.168, 0.0555], ["Ga", 0.834, 0.4996, 0.0545], ["Ga", 0.9995, 0.8332, 0.0564], ["Ga", 0.0009, 0.3349, 0.055], ["N", 0.0, 0.5, 0.0692], ["N", 0.1667, 0.8333, 0.0692], ["N", 0.0, 0.0, 0.0692], ["N", 0.1667, 0.3333, 0.0692], ["N", 0.3333, 0.6667, 0.0692], ["N", 0.3333, 0.1667, 0.0692], ["N", 0.5, 0.5, 0.0692], ["N", 0.6667, 0.8333, 0.0692], ["N", 0.5, 0.0, 0.0692], ["N", 0.6667, 0.3333, 0.0692], ["N", 0.8333, 0.6667, 0.0692], ["N", 0.8333, 0.1667, 0.0692], ["Ga", 0.0, 0.5, 0.111], ["Ga", 0.1667, 0.8333, 0.111], ["Ga", 0.0, 0.0, 0.111], ["Ga", 0.1667, 0.3333, 0.111], ["Ga", 0.3333, 0.6667, 0.111], ["Ga", 0.3333, 0.1667, 0.111], ["Ga", 0.5, 0.5, 0.111], ["Ga", 0.6667, 0.8333, 0.111], ["Ga", 0.5, 0.0, 0.111], ["Ga", 0.6667, 0.3333, 0.111], ["Ga", 0.8333, 0.6667, 0.111], ["Ga", 0.8333, 0.1667, 0.111], ["N", 0.1667, 0.6667, 0.1247], ["N", 0.3333, 1.0, 0.1247], ["N", 0.1667, 0.1667, 0.1247], ["N", 0.3333, 0.5, 0.1247], ["N", 0.5, 0.8333, 0.1247], ["N", 0.5, 0.3333, 0.1247], ["N", 0.6667, 0.6667, 0.1247], ["N", 0.8333, 1.0, 0.1247], ["N", 0.6667, 0.1667, 0.1247], ["N", 0.8333, 0.5, 0.1247], ["N", 0.0, 0.8333, 0.1247], ["N", 1.0, 0.3333, 0.1247], ["Ga", 0.1667, 0.6667, 0.1665], ["Ga", 0.3333, 1.0, 0.1665], ["Ga", 0.1667, 0.1667, 0.1665], ["Ga", 0.3333, 0.5, 0.1665], ["Ga", 0.5, 0.8333, 0.1665], ["Ga", 0.5, 0.3333, 0.1665], ["Ga", 0.6667, 0.6667, 0.1665], ["Ga", 0.8333, 1.0, 0.1665], ["Ga", 0.6667, 0.1667, 0.1665], ["Ga", 0.8333, 0.5, 0.1665], ["Ga", 0.0, 0.8333, 0.1665], ["Ga", 1.0, 0.3333, 0.1665], ["N", 0.0, 0.5, 0.1802], ["N", 0.1667, 0.8333, 0.1802], ["N", 0.0, 0.0, 0.1802], ["N", 0.1667, 0.3333, 0.1802], ["N", 0.3333, 0.6667, 0.1802], ["N", 0.3333, 0.1667, 0.1802], ["N", 0.5, 0.5, 0.1802], ["N", 0.6667, 0.8333, 0.1802], ["N", 0.5, 0.0, 0.1802], ["N", 0.6667, 0.3333, 0.1802], ["N", 0.8333, 0.6667, 0.1802], ["N", 0.8333, 0.1667, 0.1802], ["Ga", 0.0, 0.5, 0.222], ["Ga", 0.1667, 0.8333, 0.222], ["Ga", 0.0, 0.0, 0.222], ["Ga", 0.1667, 0.3333, 0.222], ["Ga", 0.3333, 0.6667, 0.222], ["Ga", 0.3333, 0.1667, 0.222], ["Ga", 0.5, 0.5, 0.222], ["Ga", 0.6667, 0.8333, 0.222], ["Ga", 0.5, 0.0, 0.222], ["Ga", 0.6667, 0.3333, 0.222], ["Ga", 0.8333, 0.6667, 0.222], ["Ga", 0.8333, 0.1667, 0.222], ["N", 0.1667, 0.6667, 0.2357], ["N", 0.3333, 1.0, 0.2357], ["N", 0.1667, 0.1667, 0.2357], ["N", 0.3333, 0.5, 0.2357], ["N", 0.5, 0.8333, 0.2357], ["N", 0.5, 0.3333, 0.2357], ["N", 0.6667, 0.6667, 0.2357], ["N", 0.8333, 1.0, 0.2357], ["N", 0.6667, 0.1667, 0.2357], ["N", 0.8333, 0.5, 0.2357], ["N", 0.0, 0.8333, 0.2357], ["N", 1.0, 0.3333, 0.2357], ["H", 0.3333, 1.0, 0.2575], ["H", 0.1667, 0.1667, 0.2575], ["H", 0.3333, 0.5, 0.2575], ["H", 0.5, 0.8333, 0.2575], ["H", 0.6667, 0.6667, 0.2575], ["H", 0.6667, 0.1667, 0.2575], ["H", 0.8333, 0.5, 0.2575], ["H", 0.0, 0.8333, 0.2575], ["H", 1.0, 0.3333, 0.2575], ["Y", 0.1666, 0.9902, 0.8842], ["O", 0.9109, 0.777, 0.7891], ["O", 0.1561, 0.1093, 0.7389], ["Al", 0.3334, 0.4166, 0.8157], ["O", 0.8424, 0.6645, 0.6405], ["O", 0.9578, 0.4873, 0.7125], ["N", 0.9904, 0.8309, 0.9099], ["O", 0.2762, 0.7673, 0.7048], ["O", 0.692, 0.8482, 0.8164], ["Y", 0.6198, 0.8135, 0.7204], ["O", 0.6468, 0.6964, 0.9152], ["O", 0.221, 0.7065, 0.8283], ["Y", 0.3042, 0.7922, 0.8715], ["Al", 0.2111, 0.0081, 0.7609], ["Y", 0.5375, 0.4788, 0.7657], ["Al", 0.66, 0.6734, 0.8248], ["O", 0.1813, 0.3314, 0.959], ["N", 0.4614, 0.4532, 0.6436], ["O", 0.3067, 0.7863, 0.7716], ["Al", 0.5078, 0.632, 0.8909], ["Al", 0.0176, 0.9315, 0.81], ["Y", 0.1514, 0.6417, 0.7401], ["Y", 0.1589, 0.9694, 0.6669], ["N", 0.1804, 0.4308, 0.8037], ["N", 0.9529, 0.4056, 0.8403], ["O", 0.4598, 0.9894, 0.9621], ["Y", 0.2229, 0.6711, 0.6631], ["O", 0.8289, 0.9194, 0.7388], ["O", 0.672, 0.3309, 0.6964], ["O", 0.8242, 0.0076, 0.9165], ["O", 0.3484, 0.4799, 0.8986], ["N", 0.014, 0.0902, 0.7961], ["N", 0.018, 0.4842, 0.6445], ["Al", 0.541, 0.0913, 0.867], ["N", 0.7654, 0.5516, 0.7534], ["O", 0.1524, 0.3135, 0.6366], ["N", 0.1457, 0.1748, 0.9041], ["Y", 0.9392, 0.6087, 0.9276], ["O", 0.3882, 0.118, 0.7491], ["Al", 0.505, 0.6317, 0.654], ["O", 0.6308, 0.6513, 0.8631], ["N", 0.3142, 0.1508, 0.9558], ["O", 0.1823, 0.8193, 0.6405], ["O", 0.3533, 0.6859, 0.9562], ["O", 0.9727, 0.2502, 0.685], ["O", 0.3472, 0.3019, 0.7884], ["O", 0.4043, 0.3723, 0.7261], ["Al", 0.0953, 0.5262, 0.8162], ["O", 0.1295, 0.8443, 0.7427], ["Y", 0.8318, 0.8451, 0.883], ["Al", 0.2891, 0.2985, 0.6528], ["N", 0.925, 0.2315, 0.7442], ["Al", 0.3058, 0.316, 0.8835], ["N", 0.4909, 0.6364, 0.7484], ["Y", 0.7692, 0.2599, 0.9274], ["N", 0.6837, 0.3521, 0.9563], ["O", 0.7752, 0.1356, 0.8143], ["Y", 0.9865, 0.0789, 0.7081], ["Y", 0.667, 0.4469, 0.8651], ["O", 0.6791, 0.8479, 0.963], ["O", 0.7522, 0.5759, 0.8239], ["N", 0.8179, 0.4496, 0.8951], ["Y", 0.7663, 0.3599, 0.7398], ["Y", 0.1993, 0.5072, 0.9305], ["O", 0.4651, 0.6317, 0.6903], ["O", 0.5951, 0.9778, 0.6985], ["Al", 0.7819, 0.2955, 0.8215], ["O", 0.2157, 0.2008, 0.6855], ["Y", 0.504, 0.3486, 0.9387], ["Al", 0.9691, 0.4456, 0.8786], ["Y", 0.1499, 0.2926, 0.765], ["Al", 0.3215, 0.1916, 0.7179], ["Al", 0.8383, 0.0089, 0.9532], ["N", 0.1996, 0.9604, 0.7991], ["N", 0.6752, 0.8018, 0.6444], ["O", 0.5268, 0.5316, 0.9623], ["O", 0.1458, 0.8518, 0.962], ["O", 0.0211, 0.5041, 0.9564], ["N", 0.8419, 0.7008, 0.9605], ["Y", 0.5211, 0.8855, 0.9309], ["Al", 0.376, 0.5187, 0.7196], ["O", 0.8468, 0.1684, 0.6354], ["O", 0.4459, 0.7494, 0.8938], ["O", 0.8073, 0.1426, 0.9628], ["N", 0.1944, 0.4636, 0.7266], ["O", 0.0357, 0.6148, 0.7896], ["Y", 0.4716, 0.7419, 0.7866], ["Al", 0.9991, 0.3099, 0.6497], ["O", 0.5857, 0.928, 0.7567], ["O", 0.9943, 0.9692, 0.6375], ["N", 0.0043, 0.0234, 0.9619], ["O", 0.6211, 0.2447, 0.8433], ["Al", 0.7186, 0.9924, 0.839], ["N", 0.4975, 0.5697, 0.8076], ["Y", 0.6665, 0.9988, 0.6563], ["O", 0.3138, 0.1596, 0.6378], ["Al", 0.9597, 0.1465, 0.8955], ["O", 0.5501, 0.9522, 0.8504], ["O", 0.696, 0.3487, 0.6368], ["O", 0.5121, 0.0342, 0.638], ["Al", 0.1914, 0.7899, 0.7978], ["O", 0.1198, 0.5983, 0.8939], ["O", 0.0143, 0.9057, 0.8485], ["Al", 0.0149, 0.3586, 0.7153], ["Y", 0.8115, 0.0479, 0.7736], ["Y", 0.4252, 0.9581, 0.7278], ["O", 0.4749, 0.3316, 0.8916], ["Y", 0.3589, 0.1584, 0.8206], ["Al", 0.3095, 0.9817, 0.9465], ["Y", 0.034, 0.2214, 0.8325], ["N", 0.9372, 0.8628, 0.6904], ["O", 0.5995, 0.0979, 0.9024], ["O", 0.3798, 0.6707, 0.6372], ["Al", 0.8511, 0.8194, 0.6548], ["Al", 0.9966, 0.8642, 0.9484], ["Al", 0.1623, 0.1729, 0.9445], ["Y", 0.838, 0.4938, 0.6673], ["Al", 0.6758, 0.6866, 0.9513], ["O", 0.3589, 0.0783, 0.6952], ["Al", 0.8469, 0.5807, 0.7911], ["Y", 0.9067, 0.7722, 0.7393], ["N", 0.2752, 0.2821, 0.8453], ["Y", 0.5193, 0.2132, 0.6624], ["O", 0.3047, 0.915, 0.9118], ["O", 0.9786, 0.3145, 0.9015], ["O", 0.3583, 0.0268, 0.8588], ["O", 0.7715, 0.3785, 0.7906], ["N", 0.8716, 0.0552, 0.8624]]}, "structure_after_r2scan": {"lattice_angstrom": [[9.567, 5.524, 0.0], [-9.567, 5.524, 0.0], [0.0, 0.0, 46.798]], "sites_fractional": [["Ga", 0.0034, 0.4971, 0.603], ["Ga", 0.1669, 0.8267, 0.601], ["Ga", 0.9996, 0.9943, 0.5989], ["Ga", 0.1663, 0.3303, 0.5966], ["Ga", 0.3405, 0.6636, 0.5981], ["Ga", 0.3307, 0.1604, 0.5981], ["Ga", 0.4944, 0.4836, 0.6031], ["Ga", 0.6678, 0.8221, 0.6019], ["Ga", 0.5, 0.0003, 0.5988], ["Ga", 0.6726, 0.3322, 0.5983], ["Ga", 0.8336, 0.6601, 0.6005], ["Ga", 0.8334, 0.1619, 0.5957], ["N", 0.1701, 0.6623, 0.587], ["N", 0.3306, 0.9938, 0.5859], ["N", 0.1651, 0.1618, 0.585], ["N", 0.3357, 0.495, 0.5853], ["N", 0.5064, 0.8343, 0.5864], ["N", 0.5005, 0.3257, 0.5859], ["N", 0.6627, 0.6546, 0.5872], ["N", 0.831, 0.9907, 0.5856], ["N", 0.6671, 0.1641, 0.5845], ["N", 0.8403, 0.4993, 0.5862], ["N", 0.0013, 0.8267, 0.5861], ["N", 0.0007, 0.3326, 0.585], ["Ga", 0.1665, 0.6657, 0.5449], ["Ga", 0.3325, 0.9987, 0.5441], ["Ga", 0.1662, 0.1657, 0.5436], ["Ga", 0.3347, 0.4997, 0.5439], ["Ga", 0.502, 0.8341, 0.5445], ["Ga", 0.5003, 0.3335, 0.5443], ["Ga", 0.6658, 0.6646, 0.5452], ["Ga", 0.8324, 0.9975, 0.544], ["Ga", 0.6662, 0.1667, 0.5434], ["Ga", 0.8352, 0.5008, 0.5445], ["Ga", 0.0002, 0.8318, 0.5445], ["Ga", 0.0004, 0.3348, 0.5437], ["N", 0.0, 0.5, 0.5304], ["N", 0.1667, 0.8333, 0.5304], ["N", 0.0, 0.0, 0.5304], ["N", 0.1667, 0.3333, 0.5304], ["N", 0.3333, 0.6667, 0.5304], ["N", 0.3333, 0.1667, 0.5304], ["N", 0.5, 0.5, 0.5304], ["N", 0.6667, 0.8333, 0.5304], ["N", 0.5, 0.0, 0.5304], ["N", 0.6667, 0.3333, 0.5304], ["N", 0.8333, 0.6667, 0.5304], ["N", 0.8333, 0.1667, 0.5304], ["Ga", 0.0, 0.5, 0.4886], ["Ga", 0.1667, 0.8333, 0.4886], ["Ga", 0.0, 0.0, 0.4886], ["Ga", 0.1667, 0.3333, 0.4886], ["Ga", 0.3333, 0.6667, 0.4886], ["Ga", 0.3333, 0.1667, 0.4886], ["Ga", 0.5, 0.5, 0.4886], ["Ga", 0.6667, 0.8333, 0.4886], ["Ga", 0.5, 0.0, 0.4886], ["Ga", 0.6667, 0.3333, 0.4886], ["Ga", 0.8333, 0.6667, 0.4886], ["Ga", 0.8333, 0.1667, 0.4886], ["N", 0.1667, 0.6667, 0.4749], ["N", 0.3333, 1.0, 0.4749], ["N", 0.1667, 0.1667, 0.4749], ["N", 0.3333, 0.5, 0.4749], ["N", 0.5, 0.8333, 0.4749], ["N", 0.5, 0.3333, 0.4749], ["N", 0.6667, 0.6667, 0.4749], ["N", 0.8333, 1.0, 0.4749], ["N", 0.6667, 0.1667, 0.4749], ["N", 0.8333, 0.5, 0.4749], ["N", 0.0, 0.8333, 0.4749], ["N", 1.0, 0.3333, 0.4749], ["Ga", 0.1667, 0.6667, 0.4331], ["Ga", 0.3333, 1.0, 0.4331], ["Ga", 0.1667, 0.1667, 0.4331], ["Ga", 0.3333, 0.5, 0.4331], ["Ga", 0.5, 0.8333, 0.4331], ["Ga", 0.5, 0.3333, 0.4331], ["Ga", 0.6667, 0.6667, 0.4331], ["Ga", 0.8333, 1.0, 0.4331], ["Ga", 0.6667, 0.1667, 0.4331], ["Ga", 0.8333, 0.5, 0.4331], ["Ga", 0.0, 0.8333, 0.4331], ["Ga", 1.0, 0.3333, 0.4331], ["N", 0.0, 0.5, 0.4194], ["N", 0.1667, 0.8333, 0.4194], ["N", 0.0, 0.0, 0.4194], ["N", 0.1667, 0.3333, 0.4194], ["N", 0.3333, 0.6667, 0.4194], ["N", 0.3333, 0.1667, 0.4194], ["N", 0.5, 0.5, 0.4194], ["N", 0.6667, 0.8333, 0.4194], ["N", 0.5, 0.0, 0.4194], ["N", 0.6667, 0.3333, 0.4194], ["N", 0.8333, 0.6667, 0.4194], ["N", 0.8333, 0.1667, 0.4194], ["Ga", 0.0, 0.5, 0.3776], ["Ga", 0.1667, 0.8333, 0.3776], ["Ga", 0.0, 0.0, 0.3776], ["Ga", 0.1667, 0.3333, 0.3776], ["Ga", 0.3333, 0.6667, 0.3776], ["Ga", 0.3333, 0.1667, 0.3776], ["Ga", 0.5, 0.5, 0.3776], ["Ga", 0.6667, 0.8333, 0.3776], ["Ga", 0.5, 0.0, 0.3776], ["Ga", 0.6667, 0.3333, 0.3776], ["Ga", 0.8333, 0.6667, 0.3776], ["Ga", 0.8333, 0.1667, 0.3776], ["N", 0.1667, 0.6667, 0.3639], ["N", 0.3333, 1.0, 0.3639], ["N", 0.1667, 0.1667, 0.3639], ["N", 0.3333, 0.5, 0.3639], ["N", 0.5, 0.8333, 0.3639], ["N", 0.5, 0.3333, 0.3639], ["N", 0.6667, 0.6667, 0.3639], ["N", 0.8333, 1.0, 0.3639], ["N", 0.6667, 0.1667, 0.3639], ["N", 0.8333, 0.5, 0.3639], ["N", 0.0, 0.8333, 0.3639], ["N", 1.0, 0.3333, 0.3639], ["H", 0.3333, 1.0, 0.3421], ["H", 0.1667, 0.1667, 0.3421], ["H", 0.3333, 0.5, 0.3421], ["H", 0.5, 0.8333, 0.3421], ["H", 0.6667, 0.6667, 0.3421], ["H", 0.6667, 0.1667, 0.3421], ["H", 0.8333, 0.5, 0.3421], ["H", 0.0, 0.8333, 0.3421], ["H", 1.0, 0.3333, 0.3421], ["Ga", 0.0019, 0.5037, 0.9968], ["Ga", 0.1625, 0.8354, 0.0017], ["Ga", 0.0044, 0.0082, 0.0027], ["Ga", 0.1684, 0.3379, 0.9994], ["Ga", 0.3368, 0.6741, 0.9963], ["Ga", 0.3314, 0.1679, 0.9979], ["Ga", 0.4999, 0.5044, 0.0016], ["Ga", 0.6663, 0.8385, 0.0048], ["Ga", 0.4968, 0.0053, 0.0006], ["Ga", 0.6703, 0.3397, 0.9963], ["Ga", 0.8352, 0.6704, 0.0], ["Ga", 0.8296, 0.173, 0.0024], ["N", 0.1688, 0.6698, 0.012], ["N", 0.33, 0.0033, 0.014], ["N", 0.1716, 0.175, 0.0143], ["N", 0.3329, 0.507, 0.0127], ["N", 0.4978, 0.8378, 0.0136], ["N", 0.4992, 0.3351, 0.0124], ["N", 0.6673, 0.6707, 0.0149], ["N", 0.8346, 0.0064, 0.0152], ["N", 0.6625, 0.171, 0.014], ["N", 0.8375, 0.504, 0.0128], ["N", 0.9993, 0.8381, 0.0152], ["N", 0.0016, 0.3384, 0.0128], ["Ga", 0.1668, 0.6662, 0.0544], ["Ga", 0.3327, 0.0011, 0.0555], ["Ga", 0.1687, 0.1686, 0.0556], ["Ga", 0.3331, 0.5013, 0.0548], ["Ga", 0.4979, 0.8333, 0.0555], ["Ga", 0.5001, 0.3326, 0.0545], ["Ga", 0.6673, 0.6664, 0.0562], ["Ga", 0.8341, 0.0013, 0.0565], ["Ga", 0.6655, 0.1677, 0.0554], ["Ga", 0.834, 0.4998, 0.0545], ["Ga", 0.9996, 0.8333, 0.0562], ["Ga", 0.001, 0.3351, 0.055], ["N", 0.0, 0.5, 0.0692], ["N", 0.1667, 0.8333, 0.0692], ["N", 0.0, 0.0, 0.0692], ["N", 0.1667, 0.3333, 0.0692], ["N", 0.3333, 0.6667, 0.0692], ["N", 0.3333, 0.1667, 0.0692], ["N", 0.5, 0.5, 0.0692], ["N", 0.6667, 0.8333, 0.0692], ["N", 0.5, 0.0, 0.0692], ["N", 0.6667, 0.3333, 0.0692], ["N", 0.8333, 0.6667, 0.0692], ["N", 0.8333, 0.1667, 0.0692], ["Ga", 0.0, 0.5, 0.111], ["Ga", 0.1667, 0.8333, 0.111], ["Ga", 0.0, 0.0, 0.111], ["Ga", 0.1667, 0.3333, 0.111], ["Ga", 0.3333, 0.6667, 0.111], ["Ga", 0.3333, 0.1667, 0.111], ["Ga", 0.5, 0.5, 0.111], ["Ga", 0.6667, 0.8333, 0.111], ["Ga", 0.5, 0.0, 0.111], ["Ga", 0.6667, 0.3333, 0.111], ["Ga", 0.8333, 0.6667, 0.111], ["Ga", 0.8333, 0.1667, 0.111], ["N", 0.1667, 0.6667, 0.1247], ["N", 0.3333, 1.0, 0.1247], ["N", 0.1667, 0.1667, 0.1247], ["N", 0.3333, 0.5, 0.1247], ["N", 0.5, 0.8333, 0.1247], ["N", 0.5, 0.3333, 0.1247], ["N", 0.6667, 0.6667, 0.1247], ["N", 0.8333, 1.0, 0.1247], ["N", 0.6667, 0.1667, 0.1247], ["N", 0.8333, 0.5, 0.1247], ["N", 0.0, 0.8333, 0.1247], ["N", 1.0, 0.3333, 0.1247], ["Ga", 0.1667, 0.6667, 0.1665], ["Ga", 0.3333, 1.0, 0.1665], ["Ga", 0.1667, 0.1667, 0.1665], ["Ga", 0.3333, 0.5, 0.1665], ["Ga", 0.5, 0.8333, 0.1665], ["Ga", 0.5, 0.3333, 0.1665], ["Ga", 0.6667, 0.6667, 0.1665], ["Ga", 0.8333, 1.0, 0.1665], ["Ga", 0.6667, 0.1667, 0.1665], ["Ga", 0.8333, 0.5, 0.1665], ["Ga", 0.0, 0.8333, 0.1665], ["Ga", 1.0, 0.3333, 0.1665], ["N", 0.0, 0.5, 0.1802], ["N", 0.1667, 0.8333, 0.1802], ["N", 0.0, 0.0, 0.1802], ["N", 0.1667, 0.3333, 0.1802], ["N", 0.3333, 0.6667, 0.1802], ["N", 0.3333, 0.1667, 0.1802], ["N", 0.5, 0.5, 0.1802], ["N", 0.6667, 0.8333, 0.1802], ["N", 0.5, 0.0, 0.1802], ["N", 0.6667, 0.3333, 0.1802], ["N", 0.8333, 0.6667, 0.1802], ["N", 0.8333, 0.1667, 0.1802], ["Ga", 0.0, 0.5, 0.222], ["Ga", 0.1667, 0.8333, 0.222], ["Ga", 0.0, 0.0, 0.222], ["Ga", 0.1667, 0.3333, 0.222], ["Ga", 0.3333, 0.6667, 0.222], ["Ga", 0.3333, 0.1667, 0.222], ["Ga", 0.5, 0.5, 0.222], ["Ga", 0.6667, 0.8333, 0.222], ["Ga", 0.5, 0.0, 0.222], ["Ga", 0.6667, 0.3333, 0.222], ["Ga", 0.8333, 0.6667, 0.222], ["Ga", 0.8333, 0.1667, 0.222], ["N", 0.1667, 0.6667, 0.2357], ["N", 0.3333, 1.0, 0.2357], ["N", 0.1667, 0.1667, 0.2357], ["N", 0.3333, 0.5, 0.2357], ["N", 0.5, 0.8333, 0.2357], ["N", 0.5, 0.3333, 0.2357], ["N", 0.6667, 0.6667, 0.2357], ["N", 0.8333, 1.0, 0.2357], ["N", 0.6667, 0.1667, 0.2357], ["N", 0.8333, 0.5, 0.2357], ["N", 0.0, 0.8333, 0.2357], ["N", 1.0, 0.3333, 0.2357], ["H", 0.3333, 1.0, 0.2575], ["H", 0.1667, 0.1667, 0.2575], ["H", 0.3333, 0.5, 0.2575], ["H", 0.5, 0.8333, 0.2575], ["H", 0.6667, 0.6667, 0.2575], ["H", 0.6667, 0.1667, 0.2575], ["H", 0.8333, 0.5, 0.2575], ["H", 0.0, 0.8333, 0.2575], ["H", 1.0, 0.3333, 0.2575], ["Y", 0.1605, 0.9922, 0.8838], ["O", 0.9037, 0.7794, 0.7895], ["O", 0.1484, 0.1107, 0.739], ["Al", 0.3224, 0.4171, 0.8161], ["O", 0.8389, 0.6638, 0.6407], ["O", 0.9479, 0.4875, 0.7129], ["N", 0.9847, 0.8325, 0.9097], ["O", 0.2661, 0.7691, 0.7053], ["O", 0.6867, 0.8487, 0.8178], ["Y", 0.6077, 0.8148, 0.7214], ["O", 0.6397, 0.7047, 0.9158], ["O", 0.2143, 0.7088, 0.8282], ["Y", 0.298, 0.7937, 0.8715], ["Al", 0.2035, 0.0119, 0.7614], ["Y", 0.5277, 0.4816, 0.7667], ["Al", 0.6496, 0.6727, 0.8256], ["O", 0.181, 0.3331, 0.9592], ["N", 0.4558, 0.4555, 0.6435], ["O", 0.2969, 0.7878, 0.7716], ["Al", 0.5022, 0.6327, 0.8912], ["Al", 0.0102, 0.9338, 0.8102], ["Y", 0.142, 0.6416, 0.7404], ["Y", 0.153, 0.9689, 0.6678], ["N", 0.1704, 0.4326, 0.8037], ["N", 0.944, 0.4091, 0.8407], ["O", 0.4564, 0.985, 0.9615], ["Y", 0.2182, 0.6705, 0.6642], ["O", 0.8182, 0.9206, 0.7387], ["O", 0.665, 0.3277, 0.6966], ["O", 0.8195, 0.0113, 0.9169], ["O", 0.3448, 0.4797, 0.8989], ["N", 0.0073, 0.0922, 0.7959], ["N", 0.0135, 0.4838, 0.6445], ["Al", 0.5335, 0.0924, 0.867], ["N", 0.7559, 0.5552, 0.7535], ["O", 0.1477, 0.3111, 0.6369], ["N", 0.1415, 0.1763, 0.9043], ["Y", 0.9428, 0.6122, 0.9275], ["O", 0.3805, 0.1214, 0.7496], ["Al", 0.4987, 0.633, 0.6544], ["O", 0.6249, 0.6491, 0.864], ["N", 0.3131, 0.1512, 0.9557], ["O", 0.1794, 0.8203, 0.641], ["O", 0.3533, 0.6844, 0.9563], ["O", 0.9597, 0.2482, 0.6851], ["O", 0.338, 0.3043, 0.7887], ["O", 0.3973, 0.3748, 0.7263], ["Al", 0.0862, 0.5288, 0.8164], ["O", 0.1227, 0.848, 0.7433], ["Y", 0.8265, 0.8475, 0.8825], ["Al", 0.2864, 0.2988, 0.6532], ["N", 0.9179, 0.2308, 0.7443], ["Al", 0.301, 0.3163, 0.8835], ["N", 0.4778, 0.6369, 0.7491], ["Y", 0.7642, 0.2578, 0.9274], ["N", 0.6776, 0.3459, 0.9568], ["O", 0.7689, 0.1379, 0.8147], ["Y", 0.9789, 0.0808, 0.7088], ["Y", 0.6645, 0.4485, 0.8651], ["O", 0.6799, 0.8498, 0.9636], ["O", 0.7409, 0.5749, 0.8235], ["N", 0.8126, 0.4504, 0.8961], ["Y", 0.7571, 0.3636, 0.7403], ["Y", 0.196, 0.5073, 0.9304], ["O", 0.4569, 0.6337, 0.6905], ["O", 0.5833, 0.9785, 0.6985], ["Al", 0.7745, 0.2976, 0.8216], ["O", 0.2099, 0.2021, 0.6857], ["Y", 0.5037, 0.3483, 0.9381], ["Al", 0.963, 0.4459, 0.879], ["Y", 0.1418, 0.2953, 0.7651], ["Al", 0.314, 0.194, 0.7183], ["Al", 0.8373, 0.0114, 0.9534], ["N", 0.1924, 0.9635, 0.7996], ["N", 0.6708, 0.8012, 0.6444], ["O", 0.5275, 0.5309, 0.9623], ["O", 0.1437, 0.8522, 0.9618], ["O", 0.0222, 0.5068, 0.9569], ["N", 0.84, 0.7012, 0.9603], ["Y", 0.5235, 0.8825, 0.9306], ["Al", 0.3673, 0.5197, 0.7199], ["O", 0.8448, 0.1687, 0.6349], ["O", 0.4383, 0.7484, 0.8937], ["O", 0.8073, 0.1452, 0.9633], ["N", 0.185, 0.4647, 0.7255], ["O", 0.0263, 0.6169, 0.7901], ["Y", 0.461, 0.7438, 0.7878], ["Al", 0.995, 0.3096, 0.65], ["O", 0.576, 0.9294, 0.7575], ["O", 0.9895, 0.9665, 0.6376], ["N", 0.0034, 0.0248, 0.9619], ["O", 0.6146, 0.2461, 0.8434], ["Al", 0.7126, 0.9948, 0.8395], ["N", 0.486, 0.5715, 0.8087], ["Y", 0.6688, 0.001, 0.6576], ["O", 0.312, 0.1595, 0.6382], ["Al", 0.9564, 0.1489, 0.8958], ["O", 0.5437, 0.954, 0.8506], ["O", 0.6876, 0.345, 0.6372], ["O", 0.513, 0.0307, 0.6381], ["Al", 0.1817, 0.7917, 0.7979], ["O", 0.1148, 0.5984, 0.8941], ["O", 0.0058, 0.9057, 0.8486], ["Al", 0.0043, 0.3583, 0.7154], ["Y", 0.8037, 0.0493, 0.7737], ["Y", 0.4147, 0.9585, 0.729], ["O", 0.47, 0.3306, 0.891], ["Y", 0.3534, 0.162, 0.8207], ["Al", 0.3078, 0.9815, 0.946], ["Y", 0.0248, 0.2229, 0.8323], ["N", 0.9292, 0.8631, 0.6907], ["O", 0.5915, 0.0973, 0.9025], ["O", 0.3733, 0.6708, 0.6374], ["Al", 0.8458, 0.8179, 0.6552], ["Al", 0.9942, 0.8652, 0.9481], ["Al", 0.1612, 0.1747, 0.9445], ["Y", 0.8302, 0.4903, 0.6677], ["Al", 0.674, 0.6879, 0.9512], ["O", 0.3503, 0.0787, 0.6959], ["Al", 0.8383, 0.5829, 0.7912], ["Y", 0.8992, 0.7762, 0.7401], ["N", 0.2655, 0.2823, 0.8455], ["Y", 0.5138, 0.2035, 0.6634], ["O", 0.2958, 0.9161, 0.9111], ["O", 0.9758, 0.3167, 0.9018], ["O", 0.3519, 0.0285, 0.8584], ["O", 0.7652, 0.3802, 0.7905], ["N", 0.8663, 0.0587, 0.8629]]}, "definitions": "The barrier for holes is the channel's valence edge less the insulator's, and that for electrons is the insulator's conduction edge less the channel's. By our own rule, the glass's valence edge passes over one filled level for every 20 anions, which in oxides usually puts it 0.2 to 0.7 eV under the highest, and with nitrogen can put it further. Its conduction edge passes over up to as many empty levels that are spread over fewer than ten atoms.", "run_times": ["r²SCAN and HSE06 on the channel's crystal (4 atoms): 11 s on 16 vCPUs (Intel Xeon).", "melt, quench and vibrations of the glass with PET-MAD, 6 runs (115 atoms): 1,921 to 2,009 s each on 4 vCPUs (AMD EPYC).", "r²SCAN relaxation of the glass in the DFT code, 6 runs (115 atoms): 174 to 1,419 s each on 16 vCPUs (Intel Xeon).", "levels of the glass in the DFT code, once with HSE06 and twice with dielectric-dependent PBE0, 6 runs (115 atoms): 298 to 704 s each on 16 vCPUs (Intel Xeon).", "melt and quench of the insulator on the channel with PET-MAD, 10 runs (296 atoms): 566 to 2,325 s each on 16 vCPUs (AMD EPYC, Intel Xeon).", "r²SCAN relaxation of the stack in the DFT code, 10 runs (386 atoms): 431 to 2,067 s each on 16 vCPUs (Intel Xeon)."]}